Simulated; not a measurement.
{"formula": "KMoO2(PO4)", "space_group": "Fddd", "property": "relaxed structure and formation energy", "method": {"name": "r²SCAN", "program": "dft", "known_error": "On oxides and halides in our tests, it missed measured formation enthalpies by 0.07 eV per atom and volumes by 1% on average. Its competing phases and elements may have used any of our builds. Put on one zero, their energies agreed within 0.13 meV per atom in nine of ten, but about one magnetic run in fifty ended in another state."}, "notes": ["The hull is built from a list of measured and predicted phases of these elements, in the same method. Most of those were relaxed by a learned potential and then loosely by DFT, which in a few left the potential's cell as it was.", "In our tests the cohesive energies of 22 transition metals missed by 0.4 eV per atom on average, and a compound carries its elements' errors in proportion.", "A label such as O1 counts that element's sites, in the structure's order.", "The formation energy is relative to bcc K, bcc Mo, black P (measured enthalpies usually start from red P or else from white P, which lies higher) and O₂ molecules.", "Our list of phases has no other structure of this formula, so none was compared.", "In a wide-gap oxide of Ti, V, Nb, Ta, Mo or W, the gap in r²SCAN is typically 0 to 15% below the measured edge of absorption, by our tests."], "caution": "Some of these results are doubtful; see the notes after them.", "structure": {"origin_choice": 2, "cell": {"a": 11.142, "b": 12.373, "c": 15.503}, "sites": [["K", "16e", 0.3444, 0.125, 0.125], ["Mo", "16f", 0.125, 0.4029, 0.125], ["P", "16g", 0.125, 0.125, 0.4908], ["O", "32h", 0.0337, 0.0683, 0.4294], ["O", "32h", 0.0627, 0.0387, 0.7061], ["O", "32h", 0.0781, 0.3158, 0.2027]], "relaxed_in": "r²SCAN", "before_relaxation": {"source": "a calculated one from the Materials Project", "space_group": "Fddd", "origin_choice": 2, "cell": {"a": 11.372, "b": 12.625, "c": 15.661}, "sites": [["K", "16e", 0.3451, 0.125, 0.125], ["Mo", "16f", 0.125, 0.4042, 0.125], ["P", "16g", 0.125, 0.125, 0.4901], ["O", "32h", 0.0339, 0.0698, 0.4291], ["O", "32h", 0.0648, 0.0388, 0.7069], ["O", "32h", 0.0777, 0.3169, 0.2031]]}}, "values": {"formation_energy_eV_per_atom": -2.317, "energy_above_hull_meV_per_atom": 0, "cohesive_energy_eV_per_atom": 5.31, "band_gap_eV": 3.16, "gap_is_direct": true, "least_direct_gap_eV": 3.16, "density_g_per_cm3": 3.26, "volume_Å3_per_atom": 14.84, "magnetic_order": "none", "dimensions_of_bonding": 3, "is_polar": false, "nearest_neighbours_Å": {"P–O": 1.52, "Mo–O": 1.7, "K–O": 2.78}, "neighbours": {"K": "10 O at 2.78 to 3.33 Å [2 more O at 3.76 Å]", "Mo": "6 O (2 at 1.70, 2 at 1.99 and 2 at 2.21 Å, the nearest two 101° apart) [MoO₆ octahedron, uneven bonds, angles 80 to 101°]", "P": "4 O (2 at 1.52 and 2 at 1.56 Å)", "O1": "1 P at 1.56 Å, 1 Mo at 1.99 Å (P–O–Mo 139°) and 1 K at 2.88 Å", "O2": "1 P at 1.52 Å, 1 Mo at 2.21 Å (P–O–Mo 134°) and 2 K at 2.94 and 3.33 Å", "O3": "1 Mo at 1.70 Å and 2 K at 2.78 and 3.27 Å"}, "shortest_distances_of_other_pairs_Å": {"K–P": 3.59, "K–Mo": 3.91}, "lowest_mixture_of_other_formulas": [{"formula": "K2MoO2(P2O7)", "space_group": "C2/c", "share_of_atoms": 0.648, "formation_energy_eV_per_atom": -2.378, "structure_is_from": "the Materials Project"}, {"formula": "K3Mo12O36(PO4)", "space_group": "Pn-3m", "share_of_atoms": 0.259, "formation_energy_eV_per_atom": -2.168, "structure_is_from": "the Materials Project"}, {"formula": "KMo2P3O14", "space_group": "P2_1", "share_of_atoms": 0.093, "formation_energy_eV_per_atom": -2.261, "structure_is_by_analogy": true}], "energy_above_that_mixture_meV_per_atom": -4}, "notes_on_the_results": {"notes": ["A learned potential took the relaxation's first steps, and DFT finished it. Its relaxation looked for no distortion of lower symmetry, except any that an order of spins or orbitals brings. A separate calculation of its harmonic phonons, in the same method, gave an imaginary mode. That may mean that the crystal would distort at 0 K. These values are for the structure as given.", "Through its 6 O, Mo shares corners with 4 P. Through its 4 O, P shares corners with 4 Mo. That count leaves out K.", "The relaxed crystal is itself among the listed phases, one from the Materials Project, and the Materials Project or the COD lists a sample in its space group.", "No moments survive from a start with parallel spins.", "The band gap is direct, at Γ."]}, "run_times": {"relaxation_and_ground_state": ["The learned potential PET-MAD, first guess at the structure, which DFT may not use (36 atoms): 15 s on 4 vCPUs (AMD EPYC).", "r²SCAN single point (36 atoms, 16 k-points, spin-polarised): 27 s on 4 vCPUs (AMD EPYC).", "r²SCAN single point (36 atoms, 75 k-points): 15 s on 16 vCPUs (AMD EPYC).", "r²SCAN relaxation (36 atoms, 16 k-points, 6 steps): 14 s on 16 vCPUs (AMD EPYC).", "r²SCAN single point with band energies (36 atoms, 16 k-points, bands at 50 k-points): 22 s on 16 vCPUs (AMD EPYC).", "r²SCAN single point with band energies (36 atoms, 16 k-points, bands at 4 k-points): 25 s on 4 vCPUs (AMD EPYC).", "Together these used 18 vCPU-minutes."]}}